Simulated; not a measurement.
{"subject": "Diffusion of one Ta adatom on Pt(111) under 1.5% of biaxial compression", "series": ["Adatoms on Pt(111) under 1.5% of biaxial compression, in which the adatom changes", "Ta adatoms on Pt(111), under strain, in which the biaxial strain changes"], "substrate": "The cell has Pt₆₄ and one adatom, in 10.94 × 10.94 Å at 60°, and is 22.3 Å high. It was cut from the fcc crystal (a = 3.926 Å in r²SCAN+rVV10), with close-packed rows along x, and its lowest 32 atoms are held. The clean slab was relaxed in each semilocal method, also from one random shake, which found nothing lower by over 0.02 eV. No other reconstruction was tried, whatever the real face does.", "method": {"r²SCAN+rVV10": "Plane-wave PAW in the DFT code, with a cutoff of 570 eV (the middle of a smooth one), 3 × 3 k-points centred on Γ, Gaussian smearing of 0.15 eV extrapolated to zero, and a dipole correction. Sites and saddles were run without spin, unless a test of each found a lower magnetic state. Each site and saddle is converged to 0.03 eV/Å on DFT's own forces, and each saddle's DFT curvature along its path is negative or nearly zero, unless a doubt says otherwise. Forces had an SCF tolerance of 1e-6 eV an atom, which is looser than the default. Each energy had the default, and the program's search for lower electronic states.", "PBEsol": "Converged in the same way at its own lattice constant (-0.2%), with a cutoff of 420 eV. Its points began at r²SCAN+rVV10's, and it had no search of its own for other sites or paths.", "RPBE": "Converged in the same way at its own lattice constant (+1.7%), with a cutoff of 420 eV. Its points began at r²SCAN+rVV10's, and it had no search of its own for other sites or paths.", "search": "The learned potential PET-MAD-S v1.6.0 and then PET-OMAD-S v1.0.0, corrected to this case's 18 r²SCAN+rVV10 points, proposed the structures. From 6 unlike places it found 2 sites and traced 2 paths between sites, and 4 exchanges with one surface atom, of which DFT followed the lowest if it came within about 0.6 eV of the hops. Every energy here is DFT's, but which sites a saddle joins, and the stability of each point in other directions, rest on that corrected potential. An exchange that DFT didn't follow can still end far below the adatom's lowest site.", "left_out": "The energies have no zero-point or thermal part, and no spin–orbit coupling. The cell is neutral, and the surface has no defects but those named."}, "known_errors": ["No measurement on a strained, capped, alloyed or partly covered metal was compared. Against 87 measured barriers on flat faces, mostly of metals, r²SCAN+rVV10's median error is 26% (0.08 eV), more often too high than too low, which misses our mark of 20%. Between cases that share an adatom or a substrate and differ by over 0.1 eV, it has the right order in 169 of 186 pairs, with a mean error of 47% of the mean difference. The measurements have errors too, and those of different laboratories sometimes differ severalfold. On the 67 that all three have, the median errors are 25% in r²SCAN+rVV10, 26% in PBEsol and 19% in RPBE.", "Against 26 measured adsorption energies of metal atoms, nearly all on metals, r²SCAN+rVV10's median error is 26% (0.53 eV; always guessing the measured median gives 15%), and it binds too strongly in 21. That misses our mark of 10%.", "A harder search from other starts, begun on another potential, was made for 24 random cases of this sort. It changed none of 31 barriers by over 0.03 eV, and 2 more had a value in only one of the searches. Rearranged structures are only met by chance, and it met one over 0.1 eV below the usual search's lowest in 1 of those cases. In one its lowest site was 1.6 eV (20%) higher.", "In 15 random cases on flat metals, two more layers with a finer k-mesh and more vacuum changed barriers by a mean of 0.01 eV (2% of their mean size) and at most 0.03 eV, and adsorption energies by a mean of 0.04 eV (1% or less of their mean size) and at most 0.14 eV. In 1 case the larger cell gave no barrier. In one more the two cells' lowest sites were unlike structures, 2.8 eV apart.", "In 11 random cases on flat metals, a wider cell changed barriers by a mean of 0.01 eV (3% of their mean size) and at most 0.07 eV, and adsorption energies by a mean of 0.04 eV (1% of their mean size) and at most 0.11 eV. In one more the two cells' lowest sites were unlike structures, 1.1 eV apart."], "meanings": "An adsorption energy is from the clean slab and the free atom, and is negative where the atom binds. A barrier for hopping is the highest saddle on the lowest route that was found from the adatom's lowest site to a copy of it, less that site's energy. A structure counts as rearranged, and not as a site, if an atom of the slab has left its place, or if the adatom lies over 2 Å below where it would touch the slab from above (by covalent radii).", "doubts": ["Some of these results are doubtful; see the notes after them."], "energies_eV": {"barrier for hopping, in the easiest direction": {"r²SCAN+rVV10": 0.153, "PBEsol": 0.178, "RPBE": 0.152}, "adsorption energy": {"r²SCAN+rVV10": -8.076, "PBEsol": -8.498, "RPBE": -7.236}}, "agreement_between_methods": ["The barrier for hopping spans 0.026 eV among these 3 methods, or 16% of their mean size.", "The adsorption energy spans 1.262 eV among these 3 methods, or 16% of their mean size.", "They agree on the sign of each energy that more than one of them gives."], "rates_per_second": {"about": "At 25, 100, 250 and 400 °C, for crossing one copy of that saddle from the site that its barrier counts from, by transition-state theory with no tunnelling or recrossing. Every method takes r²SCAN+rVV10's prefactors, which treat the adatom alone, on a held slab, as a quantum harmonic oscillator. The prefactors haven't been checked against measurements, and an error of 0.1 eV in a barrier changes a rate 49-fold at 25 °C and 5.6-fold at 400 °C.", "hopping, in the easiest direction": {"prefactor": "3.2e12, 3.2e12, 3.2e12, 3.2e12 (from vibrations of 3.7, 3.7 and 6.0 THz at the site, and 4.3 and 6.0 THz across the saddle)", "note": "The barrier is under 3 kT from 400 °C in r²SCAN+rVV10 and RPBE. The motion is then no longer by separate hops, and the rate is only a scale.", "r²SCAN+rVV10": "8.4e9, 2.8e10, 1.1e11, 2.3e11", "PBEsol": "3.2e9, 1.3e10, 6.2e10, 1.5e11", "RPBE": "8.8e9, 2.9e10, 1.1e11, 2.3e11", "fastest_over_slowest": "2.8, 2.2, 1.8, 1.6"}}, "routes_in_r²SCAN+rVV10": {"barrier for hopping, in the easiest direction": "Routes of this height span the whole plane. On the corrected potential one of them has 2 moves, of 1.6 and 1.6 Å, and advances by (-2.7, 0.0) Å."}, "sites_and_saddles_in_r²SCAN+rVV10": {"lowest site": {"place": "an fcc hollow (above no atom of the second layer)", "nearest_neighbours_A": "3 Pt at 2.36", "height_over_the_clean_slab's_outermost_atom_A": 1.76, "most_displaced_atom_of_the_slab": "Pt, by 0.22 Å", "adatom's_Bader_charge_e": 1.43, "adatom's_Hirshfeld_moment_muB": 0.0, "change_in_the_work_function_eV": -1.33, "atoms_around_the_adatom_A": "Ta 0.00 0.00 0.00; Pt 0.00 1.73 -1.60; Pt -1.50 -0.86 -1.60; Pt 1.50 -0.86 -1.60; Pt 2.75 1.59 -1.75; Pt -2.75 1.59 -1.75; Pt 0.00 -3.18 -1.75"}, "saddle of the hop": {"energy_over_the_lowest_site_eV": 0.153, "place": "0.3 Å from a bridge", "nearest_neighbours_A": "2 Pt at 2.33, 1 Pt at 2.52", "height_over_the_clean_slab's_outermost_atom_A": 1.7, "most_displaced_atom_of_the_slab": "Pt, by 0.34 Å", "adatom's_Bader_charge_e": 1.46, "adatom's_Hirshfeld_moment_muB": 0.0, "change_in_the_work_function_eV": -1.25, "adatom's_rough_share_of_the_motion_along_the_path": 0.69, "atoms_around_the_adatom_A": "Ta 0.00 0.00 0.00; Pt -0.60 1.47 -1.71; Pt 0.97 -1.26 -1.71; Pt -1.84 -1.06 -1.36; Pt 2.14 1.24 -1.41; Pt -0.52 -3.51 -1.70; Pt -3.30 1.30 -1.70; Pt 0.88 0.51 -3.96; Pt 3.64 -1.11 -1.69; Pt 0.86 3.70 -1.69"}, "other site 1": {"energy_over_the_lowest_site_eV": 0.038, "place": "an hcp hollow (above an atom of the second layer)", "nearest_neighbours_A": "3 Pt at 2.36", "height_over_the_clean_slab's_outermost_atom_A": 1.73, "most_displaced_atom_of_the_slab": "Pt, by 0.18 Å", "adatom's_Bader_charge_e": 1.43, "adatom's_Hirshfeld_moment_muB": 0.0, "change_in_the_work_function_eV": -1.35, "atoms_around_the_adatom_A": "Ta 0.00 0.00 0.00; Pt 1.48 0.86 -1.62; Pt 0.00 -1.71 -1.62; Pt -1.49 0.86 -1.62; Pt 0.00 3.19 -1.70; Pt 2.76 -1.60 -1.70; Pt -2.76 -1.60 -1.70; Pt 0.00 0.00 -3.99"}}, "clean_surface": {"work_function_eV": {"r²SCAN+rVV10": 5.85, "PBEsol": 5.82, "RPBE": 5.57}, "top_layer's_d_band_centre_from_the_Fermi_level_eV": {"r²SCAN+rVV10": {"Pt": -2.41}}}, "free_atom": {"moment_muB": {"r²SCAN+rVV10": 3.0, "PBEsol": 3.0, "RPBE": 3.0}}, "notes_on_the_results": {"doubts": ["For the lowest site, saddle of the hop, other site 1 and clean slab, the program warned in r²SCAN+rVV10 that it couldn't rule out a lower magnetic state."]}, "run_times": ["r²SCAN+rVV10 relaxation of a bulk metal in the DFT code (1 atoms): 10 s on 8 vCPUs (AMD EPYC).", "r²SCAN+rVV10 relaxation of a clean slab (64 atoms): 1,061 s on 16 vCPUs (AMD EPYC).", "search for sites and paths on the learned potential PET-MAD-S v1.6.0 (65 atoms): 426 s on 8 vCPUs (AMD EPYC).", "r²SCAN+rVV10 single points that steer the search in the DFT code, 6 runs (65 atoms): 14 to 21 s each on one H100.", "search for sites and paths on the learned potential PET-OMAD-S v1.0.0, corrected to the DFT points so far, 2 runs (65 atoms): 136 to 204 s each on 8 vCPUs (AMD EPYC).", "r²SCAN+rVV10 points that settle a minimum, and its search for lower states, in the DFT code, 2 runs (65 atoms): 73 to 75 s each on one H100.", "r²SCAN+rVV10 points that settle a saddle, and its search for lower states, in the DFT code (65 atoms): 90 s on one H100.", "r²SCAN+rVV10 single point of a clean slab, with the search for lower states, in the DFT code (64 atoms): 2,385 s on 16 vCPUs (Intel Xeon 6975P-C).", "r²SCAN+rVV10 states of a free atom in the DFT code (1 atoms): 64 s on 8 vCPUs (AMD EPYC).", "r²SCAN+rVV10 single points for the adatom's vibrations in the DFT code, 2 runs (65 atoms): 27 to 28 s each on one H100.", "PBEsol relaxation of a bulk metal in the DFT code (1 atoms): 7 s on 8 vCPUs (AMD EPYC).", "PBEsol relaxation of a clean slab, 2 runs (64 atoms): 53 to 374 s each on 16 vCPUs (AMD EPYC).", "PBEsol single point of a clean slab, with the search for lower states, in the DFT code (64 atoms): 192 s on 16 vCPUs (AMD EPYC).", "PBEsol states of a free atom in the DFT code (1 atoms): 16 s on 8 vCPUs (AMD EPYC).", "PBEsol points that settle a minimum, and its search for lower states, in the DFT code, 2 runs (65 atoms): 28 s each on one H100.", "PBEsol points that settle a saddle, and its search for lower states, in the DFT code (65 atoms): 32 s on one H100.", "RPBE relaxation of a bulk metal in the DFT code (1 atoms): 8 s on 8 vCPUs (AMD EPYC).", "RPBE relaxation of a clean slab, 2 runs (64 atoms): 25 to 368 s each on 16 vCPUs (AMD EPYC, Intel Xeon).", "RPBE single point of a clean slab, with the search for lower states, in the DFT code (64 atoms): 284 s on 16 vCPUs (Intel Xeon).", "RPBE states of a free atom in the DFT code (1 atoms): 17 s on 8 vCPUs (AMD EPYC).", "RPBE points that settle a minimum, and its search for lower states, in the DFT code, 2 runs (65 atoms): 27 to 36 s each on one H100.", "RPBE points that settle a saddle, and its search for lower states, in the DFT code (65 atoms): 35 s on one H100."]}